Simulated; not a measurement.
{"formula": "V2Ga", "space_group": "Pnma", "property": "relaxed structure and formation energy", "method": {"name": "r²SCAN", "program": "dft", "known_error": "On magnetic metals in our tests, it missed measured formation enthalpies by 0.08 eV per atom and volumes by 2% on average. Its competing phases and elements may have used any of our builds. Put on one zero, their energies agreed within 0.13 meV per atom in nine of ten, but about one magnetic run in fifty ended in another state."}, "notes": ["A learned potential took the relaxation's first steps, and DFT finished it. No distortion of lower symmetry was looked for, except any that an order of spins or orbitals brings, so the crystal may be unstable against one.", "The hull is built from a list of measured and predicted phases of these elements, in the same method. Most of those were relaxed by a learned potential and then loosely by DFT, which in a few left the potential's cell as it was.", "In our tests the cohesive energies of 22 transition metals missed by 0.4 eV per atom on average, and a compound carries its elements' errors in proportion.", "The states at the Fermi level are averaged over about 0.1 eV.", "A label such as V1 counts that element's sites, in the structure's order.", "The formation energy is relative to bcc V and α-Ga.", "r²SCAN can give a metal moments that are too large, or that the real one lacks, and can choose the wrong order."], "structure": {"cell": {"a": 5.236, "b": 4.231, "c": 7.592}, "sites": [["V", "4c", 0.0181, 0.25, 0.2408], ["V", "4c", 0.1937, 0.25, 0.905], ["Ga", "4c", 0.2029, 0.25, 0.5755]], "relaxed_in": "r²SCAN", "before_relaxation": {"source": "a calculated one from the Alexandria database", "space_group": "Pnma", "cell": {"a": 5.206, "b": 4.22, "c": 7.574}, "sites": [["V", "4c", 0.019, 0.25, 0.2382], ["V", "4c", 0.1866, 0.25, 0.9114], ["Ga", "4c", 0.196, 0.25, 0.5786]]}}, "values": {"formation_energy_eV_per_atom": -0.255, "energy_above_hull_meV_per_atom": 31, "cohesive_energy_eV_per_atom": 4.32, "band_gap_eV": 0.0, "states_at_fermi_level_per_eV_per_atom": 0.54, "unenhanced_sommerfeld_coefficient_mJ_per_K2_per_mol_of_atoms": 1.26, "density_g_per_cm3": 6.78, "volume_Å3_per_atom": 14.01, "magnetic_order": "ferrimagnetic", "kind_of_order_is_decided_in_this_method": true, "net_moment_μB_per_formula_unit": 0.12, "dimensions_of_bonding": 3, "is_polar": false, "nearest_neighbours_Å": {"V–Ga": 2.5, "V–V": 2.62}, "neighbours": {"V1": "8 V at 2.62 to 3.18 Å and 6 Ga at 2.72 to 2.91 Å", "V2": "5 Ga at 2.50 to 2.67 Å and 8 V at 2.63 to 3.27 Å", "Ga": "11 V at 2.50 to 2.91 Å"}, "shortest_distances_of_other_pairs_Å": {"Ga–Ga": 3.21}, "lowest_mixture_of_other_formulas": [{"formula": "V3Ga", "space_group": "Fm-3m", "share_of_atoms": 0.667, "formation_energy_eV_per_atom": -0.278, "structure_is_from": "our own calculations"}, {"formula": "VGa", "space_group": "P4/mmm", "share_of_atoms": 0.333, "formation_energy_eV_per_atom": -0.301, "structure_is_by_analogy": true}], "energy_above_that_mixture_meV_per_atom": 31}, "notes_on_the_results": {"notes": ["Another structure of this formula, one from OQMD in space group I4/mmm, lies 4 meV per atom above the crystal, which counts as a tie, and has nearly the same volume."]}, "run_times": {"relaxation_and_ground_state": ["The learned potential PET-OMat, first guess at the structure, which DFT may not use (12 atoms): 9 s on 4 vCPUs (AMD EPYC).", "r²SCAN single point (12 atoms, 72 k-points, spin-polarised): 78 s on 4 vCPUs (Intel Xeon).", "r²SCAN relaxation, 2 runs (12 atoms, 224 k-points, spin-polarised): 21 s (7 steps) and 31 s (6 steps) on 16 vCPUs (Intel Xeon).", "r²SCAN single point, 13 runs (12 atoms, light settings): from 14 s to 1.7 min (both of those: 180 k-points, spin-polarised) on 4 vCPUs (Intel Xeon), summing to 10 min.", "r²SCAN single point, 45 runs (spin-polarised): from 14 s (12 atoms, 180 k-points, light settings) to 53 s (12 atoms, 540 k-points) on 16 vCPUs, summing to 20 min.", "r²SCAN single point with band energies (12 atoms, 540 k-points, bands at 240 k-points, spin-polarised): 60 s on 16 vCPUs (Intel Xeon).", "Together these used 6.7 vCPU-hours."]}}